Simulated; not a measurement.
{"formula": "Bi2Ge3S6", "space_group": "R3m", "property": "Seebeck coefficient against doping and temperature", "of": {"carriers": "electrons"}, "method": {"name": "Boltzmann equation at a constant relaxation time, on HSE06's bands with spin–orbit coupling, as our own script fitted them to its levels and r²SCAN's", "program": "The DFT code and BoltzTraP2 26.3.1", "known_error": "In our tests on five undoped semimetals at 300 K, it had the wrong sign in two, and missed the measured coefficients by 8 to 79 μV/K, while it gave another, Fe₂VAl, a false gap of about 1 eV. In later tests with the DFT code on ScAs and WSi₂, whose bands overlap by over 1 eV, it had the right signs, and missed their small coefficients by up to 7 μV/K. Our only test on a doped crystal whose bands overlap by over 0.1 eV in r²SCAN was Cu₃SbSe₄, which is really a semiconductor, and there it missed measured coefficients by up to 370 μV/K. Our checks add no k-points between the lines that a note describes, so a value can occasionally be off by several times what they show, above all where many bands cross near an edge, as in a supercell."}, "notes": ["Each mass is that of one parabolic band with as many electrons and the same conductivity or Seebeck coefficient. Those are of the electrons alone, and count the undoped crystal's own among them.", "The values without an axis are for grains of all orientations side by side.", "While one sign of carrier conducts, the coefficient depends on how the relaxation time changes with energy, and not on its length. The second set of values has scattering in proportion to the density of states, which in doped crystals missed measurements by more, nearly always falling short, and sometimes had the wrong sign. Among undoped semimetals it had the measured sign in CoSi, NbP, NbAs, TaAs and ScAs, but on r²SCAN's bands not in Fe₂VAl.", "Doping only moves the Fermi level in the static crystal's bands, which is crude at 10²¹ per cm³. Phonon drag and polarons are left out, and whether the crystal can be so doped or so heated isn't calculated."], "caution": "Some of these results are doubtful; see the notes after them.", "structure": {"cell": {"a": 3.808, "c": 60.313}, "sites": [["Bi", "3a", 0, 0, 0], ["Bi", "3a", 0, 0, 0.2684], ["Ge", "3a", 0, 0, 0.4532], ["Ge", "3a", 0, 0, 0.5383], ["Ge", "3a", 0, 0, 0.7295], ["S", "3a", 0, 0, 0.0829], ["S", "3a", 0, 0, 0.1856], ["S", "3a", 0, 0, 0.3602], ["S", "3a", 0, 0, 0.6346], ["S", "3a", 0, 0, 0.806], ["S", "3a", 0, 0, 0.9087]], "relaxed_in": "r²SCAN+rVV10", "starting_structure": "a calculated one from the Alexandria database"}, "values": {"net_doping_per_cm3": [1e+18, 1e+19, 1e+20, 1e+21], "seebeck_coefficient_microvolt_per_K": {"300 K": [-15, -15, -13, 7], "600 K": [-19, -18, -17, 0], "900 K": [-19, -19, -19, -8]}, "seebeck_coefficient_with_scattering_by_density_of_states_microvolt_per_K": {"300 K": [-8, -8, -7, 2], "600 K": [3, 2, 2, 4], "900 K": [14, 14, 13, 12]}, "seebeck_coefficient_by_axis_microvolt_per_K": {"a": {"300 K": [-16, -16, -15, 6], "600 K": [-21, -21, -19, -1], "900 K": [-24, -24, -22, -10]}, "c": {"300 K": [5, 5, 5, 18], "600 K": [16, 16, 16, 21], "900 K": [34, 33, 32, 24]}}, "conductivity_over_relaxation_time_1e18_per_ohm_m_s": {"300 K": [40, 40, 41, 43], "600 K": [39, 39, 39, 42], "900 K": [38, 38, 38, 41]}, "conductivity_over_relaxation_time_by_axis_1e18_per_ohm_m_s": {"a": {"300 K": [56, 56, 57, 62], "600 K": [54, 54, 55, 59], "900 K": [52, 52, 53, 58]}, "c": {"300 K": [7.9, 7.9, 7.9, 6.9], "600 K": [7.9, 7.9, 7.8, 6.8], "900 K": [8.2, 8.2, 8.1, 7.0]}}, "undoped_seebeck_coefficient_microvolt_per_K": {"300 K": -15, "600 K": -19, "900 K": -19}, "undoped_seebeck_coefficient_with_scattering_by_density_of_states_microvolt_per_K": {"300 K": -8, "600 K": 3, "900 K": 14}, "undoped_seebeck_coefficient_by_axis_microvolt_per_K": {"a": {"300 K": -16, "600 K": -21, "900 K": -24}, "c": {"300 K": 5, "600 K": 16, "900 K": 34}}, "undoped_conductivity_over_relaxation_time_1e18_per_ohm_m_s": {"300 K": 40, "600 K": 39, "900 K": 38}, "undoped_conductivity_over_relaxation_time_by_axis_1e18_per_ohm_m_s": {"a": {"300 K": 56, "600 K": 54, "900 K": 52}, "c": {"300 K": 7.9, "600 K": 7.9, "900 K": 8.2}}, "undoped_carriers_of_each_sign_per_cm3": {"300 K": 6.2e+20, "600 K": 6.3e+20, "900 K": 6.8e+20}, "fermi_level_above_the_conduction_band_bottom_eV": {"300 K": [0.19, 0.19, 0.2, 0.31], "600 K": [0.18, 0.18, 0.2, 0.31], "900 K": [0.18, 0.18, 0.19, 0.3]}, "conductivity_mass_in_electron_masses": {"300 K": [0.91, 0.92, 0.94, 1.1], "600 K": [0.97, 0.97, 0.99, 1.2], "900 K": [1.1, 1.1, 1.1, 1.3]}, "seebeck_mass_in_electron_masses": {"300 K": [0.93, 0.93, 0.92, 0.66], "600 K": [0.91, 0.91, 0.89, 0.75], "900 K": [0.89, 0.89, 0.88, 0.78]}, "highest_power_factor_over_relaxation_time_1e10_W_per_m_K2_s": {"300 K": 0.85, "600 K": 1.3, "900 K": 1.4}, "doping_at_that_power_factor_per_cm3": {"300 K": 1e+17, "600 K": 1e+17, "900 K": 1e+17}, "seebeck_coefficient_at_that_power_factor_microvolt_per_K": {"300 K": -15, "600 K": -19, "900 K": -19}, "overlap_of_these_bands_eV": 0.42}, "ground_state": {"method": "r²SCAN+rVV10", "program": "dft", "energy_above_hull_meV_per_atom": 130, "magnetic_order": "none"}, "notes_on_the_results": {"notes": ["The bands are r²SCAN's, corrected by a fit to HSE06's own levels at 35 k-points. Near the edges the fit misses a point that is left out of it by about 4 meV, on average.", "The bands have an overlap of 0.42 eV, against an overlap of 0.39 eV in r²SCAN with spin–orbit coupling. A narrow gap or an overlap can change much with the method, and these results with it.", "The sums count the calculated bands' states within 1.2 eV of the band edges, with BoltzTraP2's limit on the Fermi function's argument (fd._FD_XMAX) set to 60. For the second set, our script finds the mean squared velocity at each energy in bins of 0.005 meV, on up to eight randomly shifted k-meshes.", "BoltzTraP2 interpolated the bands from 2,786 k-points that symmetry leaves distinct, and misses further points near the edges by about 1 meV. The crystal's lattice planes lie up to 20.1 Å apart, so each k-point near a band edge was put on a line of 16 across the zone, at right angles to those planes. As a check, the sums were repeated with lines of half as many, and with a Fourier series that is smoother from one line to the next, and on a coarser mesh of the interpolated bands, each time with other random shifts. That changes the given tables of Seebeck coefficients and conductivities by 1% or less, with a coefficient's size taken as at least 86 μV/K and at most 500.", "If the real crystal has a gap, even HSE06 may leave it too narrow or closed, since the structure was relaxed without one, which can move the bonds that set it.", "The undoped crystal's own electrons and holes change the coefficient by 10 μV/K or more up to 10²¹ per cm³ at 300 K, up to 10²¹ at 600 K and up to 10²¹ at 900 K, and the second set's often at heavier doping and lower temperature too. Those values, of which some even have their sign reversed, hang on the overlap, and on giving electrons and holes the same relaxation time.", "The undoped values hang on the overlap, and the coefficient above all on the assumption that electrons and holes have the same relaxation time. At 600 and 900 K the two sets disagree even in its sign, so the bands alone don't settle it.", "The highest power factor is sought among the dopings of 10¹⁷ to 10²¹ per cm³ that give the coefficient the carriers' own sign, and leave the Fermi level within 0.5 eV of the overlap. At 300, 600 and 900 K it is still rising at one of those limits. At 300, 600 and 900 K its coefficient is under 100 μV/K in size, so the carriers' own conduction of heat would leave a poor thermoelectric.", "The remaining notes are on the crystal's structure and ground state.", "Another structure of this formula, one built by analogy with a form of Pb₃Bi₂S₆, in space group C2/m, lies 41 meV per atom below the crystal.", "Spin–orbit coupling takes the ground state's density of states at the Fermi level from 0.16 to 0.21 per eV per atom."]}, "run_times": {"this_property": ["r²SCAN single point (11 atoms, 49 k-points): 8 s on 4 vCPUs (AMD EPYC 7R32).", "r²SCAN single point (11 atoms, 338 k-points): 31 s on 4 vCPUs (Intel Xeon Platinum 8488C).", "r²SCAN single point with band energies, 3 runs (11 atoms, 200 k-points): from 16 s (bands at 30 k-points) to 1.7 min (bands at 306 k-points) on 4 vCPUs (Intel Xeon), summing to 2.9 min.", "r²SCAN single point with band energies (11 atoms, 200 k-points, bands at 11 k-points): 3 s on one H100 GPU.", "r²SCAN+SOC single point with band energies, 9 runs (11 atoms, 256 k-points): from 17 s (bands at 5 k-points) to 1.7 min (bands at 128 k-points) on 16 vCPUs, summing to 7.6 min.", "Gaussian-process model of a hybrid's correction to the bands, 3 runs: 1 to 3 s each on 4 vCPUs (AMD EPYC), summing to 6 s.", "HSE06+SOC single point with band energies, 2 runs (11 atoms, 25 k-points, light settings): 6.5 min (bands at 18 k-points) and 8.0 min (bands at 12 k-points) on 16 vCPUs.", "r²SCAN+SOC single point with band energies, 18 runs (11 atoms, 256 k-points): from 62 s (bands at 128 k-points) to 3.4 min (bands at 127 k-points) on 16 vCPUs (Intel Xeon), summing to 38 min.", "BoltzTraP2, band interpolation and Boltzmann transport, 4 runs (11 atoms, 12 bands): from 64 s (1,402 irreducible k-points) to 3.1 min (2,786 irreducible k-points) on 4 vCPUs (AMD EPYC), summing to 8.9 min.", "Together these used 17 vCPU-hours and 3 s of an H100."]}}